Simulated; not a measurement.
{"formula": "Y2RhIr3P4", "space_group": "P-4m2", "property": "relaxed structure and formation energy", "method": {"name": "r²SCAN", "program": "dft", "known_error": "On compounds other than oxides and halides in our tests, it missed measured formation enthalpies by 0.06 eV per atom and volumes by 1.6% on average. Its competing phases and elements may have used any of our builds. Put on one zero, their energies agreed within 0.13 meV per atom in nine of ten, but about one magnetic run in fifty ended in another state."}, "notes": ["A learned potential took the relaxation's first steps, and DFT finished it. No distortion of lower symmetry was looked for, except any that an order of spins or orbitals brings, so the crystal may be unstable against one.", "The values with spin–orbit coupling rest on a further run, with no atom moved. All the others leave it out.", "The hull is built from a list of measured and predicted phases of these elements, in the same method. Most of those were relaxed by a learned potential and then loosely by DFT, which in a few left the potential's cell as it was.", "In our tests the cohesive energies of 22 transition metals missed by 0.4 eV per atom on average, and a compound carries its elements' errors in proportion.", "The states at the Fermi level are averaged over about 0.1 eV.", "A label such as Ir1 counts that element's sites, in the structure's order.", "Our list of phases has no other structure of this formula, so none was compared."], "structure": {"cell": {"a": 4.119, "c": 9.465}, "sites": [["Y", "2g", 0, 0.5, 0.2579], ["Rh", "1a", 0, 0, 0], ["Ir", "1b", 0.5, 0.5, 0], ["Ir", "2g", 0, 0.5, 0.614], ["P", "1c", 0.5, 0.5, 0.5], ["P", "1d", 0, 0, 0.5], ["P", "2g", 0, 0.5, 0.8602]], "relaxed_in": "r²SCAN", "before_relaxation": {"source": "a calculated one from the Alexandria database", "space_group": "P-4m2", "cell": {"a": 4.143, "c": 9.514}, "sites": [["Y", "2g", 0, 0.5, 0.2578], ["Rh", "1a", 0, 0, 0], ["Ir", "1b", 0.5, 0.5, 0], ["Ir", "2g", 0, 0.5, 0.6146], ["P", "1c", 0.5, 0.5, 0.5], ["P", "1d", 0, 0, 0.5], ["P", "2g", 0, 0.5, 0.8602]]}}, "values": {"formation_energy_eV_per_atom": -1.135, "energy_above_hull_meV_per_atom": 44, "cohesive_energy_eV_per_atom": 5.99, "band_gap_eV": 0.0, "states_at_fermi_level_per_eV_per_atom": 0.42, "unenhanced_sommerfeld_coefficient_mJ_per_K2_per_mol_of_atoms": 1.0, "density_g_per_cm3": 10.15, "volume_Å3_per_atom": 16.06, "magnetic_order": "none", "formation_energy_with_spin_orbit_eV_per_atom": -1.128, "band_gap_with_spin_orbit_eV": 0.0, "states_at_fermi_level_with_spin_orbit_per_eV_per_atom": 0.43, "dimensions_of_bonding": 3, "is_polar": false, "nearest_neighbours_Å": {"Ir–P": 2.32, "Rh–P": 2.45, "Y–P": 3.08}, "neighbours": {"Y": "8 P (4 at 3.08 and 4 at 3.12 Å), 7 Ir (4 at 3.16, 2 at 3.19 and 1 at 3.37 Å) and 2 Rh at 3.19 Å [1 more P at 3.76 Å]", "Rh": "4 P at 2.45 Å, 4 Ir at 2.91 Å and 4 Y at 3.19 Å [RhP₄ tetrahedron, angles 107 to 115°]", "Ir1": "4 P at 2.45 Å, 4 Rh at 2.91 Å and 4 Y at 3.19 Å [IrP₄ tetrahedron, angles 107 to 115°]", "Ir2": "5 P (4 at 2.32 and 1 at 2.33 Å) and 5 Y (4 at 3.16 and 1 at 3.37 Å) [distorted IrP₅ square pyramid]", "P1 and P2": "4 Ir at 2.32 Å and 4 Y at 3.08 Å", "P3": "3 Ir (1 at 2.33 and 2 at 2.45 Å), 2 Rh at 2.45 Å and 4 Y at 3.12 Å"}, "shortest_distances_of_other_pairs_Å": {"Ir–Ir": 3.62}, "lowest_mixture_of_other_formulas": [{"formula": "Y4Ir8P7", "space_group": "P2_1/m", "share_of_atoms": 0.636, "formation_energy_eV_per_atom": -1.161, "structure_is_by_analogy": true}, {"formula": "Y6Rh20P13", "space_group": "P-3", "share_of_atoms": 0.195, "formation_energy_eV_per_atom": -1.153, "structure_is_by_analogy": true}, {"formula": "IrP2", "space_group": "P2_1/c", "share_of_atoms": 0.097, "formation_energy_eV_per_atom": -0.829, "structure_is_from": "the Materials Project"}, {"formula": "YP", "space_group": "Fm-3m", "share_of_atoms": 0.072, "formation_energy_eV_per_atom": -1.872, "structure_is_from": "the Materials Project"}], "energy_above_that_mixture_meV_per_atom": 44}, "notes_on_the_results": {"notes": ["Through its 8 P, Y shares faces with 4 Y and 5 Ir, edges with 4 Y, 2 Rh and 2 Ir, and corners with 4 Y, 4 Rh and 8 Ir. Through its 4 P, Rh shares edges with 4 Y and 4 Ir, and corners with 8 Y, 4 Rh (Rh–P–Rh 115°) and 4 Ir. Through its 4 P, Ir1 shares edges with 4 Y and 4 Rh, and corners with 8 Y and 8 Ir (Ir–P–Ir 115 to 123°). Through its 5 P, Ir2 shares faces with 5 Y, edges with 4 Ir, and corners with 4 Y, 2 Rh and 6 Ir (Ir–P–Ir 123 to 125°).", "The formation energy is relative to hcp Y (ferromagnetic in r²SCAN, unlike the real metal; the moments lower that metal by about 40 meV per Y atom), fcc Rh, fcc Ir and black P (measured enthalpies usually start from red P or else from white P, which lies higher).", "No lower state came from starting with parallel or opposed spins."]}, "run_times": {"relaxation_and_ground_state": ["The learned potential PET-MAD, first guess at the structure, which DFT may not use (10 atoms): 15 s on 4 vCPUs (AMD EPYC).", "r²SCAN single point, 10 runs: from 11 s (10 atoms, 196 k-points, light settings) to 41 s (20 atoms, 98 k-points, spin-polarised, light settings) on 4 vCPUs (AMD EPYC), summing to 3.9 min.", "r²SCAN single point (20 atoms, 128 k-points, spin-polarised, light settings): 19 s on 16 vCPUs (AMD EPYC).", "r²SCAN relaxation (10 atoms, 256 k-points, 5 steps): 13 s on 16 vCPUs (AMD EPYC).", "r²SCAN single point with band energies (10 atoms, 294 k-points, bands at 144 k-points): 17 s on 16 vCPUs (AMD EPYC).", "r²SCAN single point with density of states (10 atoms, 147 k-points, 1,176-point k-mesh for the density of states): 20 s on 4 vCPUs (AMD EPYC).", "r²SCAN+SOC single point with density of states (10 atoms, 147 k-points, 1,176-point k-mesh for the density of states): 26 s on 16 vCPUs (AMD EPYC).", "Together these used 38 vCPU-minutes."]}}